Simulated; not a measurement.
{"formula": "As2TeSe6", "space_group": "C2/m", "property": "relaxed structure and formation energy", "method": {"name": "r²SCAN+rVV10", "program": "dft", "known_error": "On layered crystals in our tests, it missed measured formation enthalpies by 0.08 eV per atom and volumes by 1.9% on average. Its competing phases and elements may have used one too. Put on one zero, their energies agreed within 0.13 meV per atom in nine of ten, but about one magnetic run in fifty ended in another state."}, "notes": ["A learned potential took the relaxation's first steps, and DFT finished it. No distortion of lower symmetry was looked for, except any that an order of spins or orbitals brings, so the crystal may be unstable against one.", "The values with spin–orbit coupling rest on a further run, with no atom moved. All the others leave it out.", "The hull is built from a list of measured and predicted phases of these elements, in the same method. Most of those were relaxed by a learned potential and then loosely by DFT, which in a few left the potential's cell as it was.", "The states at the Fermi level are averaged over about 0.1 eV.", "A label such as Se1 counts that element's sites, in the structure's order.", "The formation energy is relative to grey As, trigonal Te and trigonal Se.", "Our list of phases has no other structure of this formula, so none was compared."], "structure": {"cell": {"a": 16.197, "b": 3.712, "c": 7.489, "beta": 103.82}, "sites": [["As", "4i", 0.3286, 0, 0.6611], ["Te", "2a", 0, 0, 0], ["Se", "4i", 0.1662, 0, 0.5869], ["Se", "4i", 0.1763, 0, 0.0881], ["Se", "4i", 0.4977, 0, 0.2709]], "relaxed_in": "r²SCAN+rVV10", "before_relaxation": {"source": "a calculated one from the Alexandria database", "space_group": "C2/m", "cell": {"a": 16.491, "b": 3.755, "c": 7.843, "beta": 105.76}, "sites": [["As", "4i", 0.3291, 0, 0.66], ["Te", "2a", 0, 0, 0], ["Se", "4i", 0.1658, 0, 0.5776], ["Se", "4i", 0.1766, 0, 0.0995], ["Se", "4i", 0.4989, 0, 0.2614]]}}, "values": {"formation_energy_eV_per_atom": -0.001, "energy_above_hull_meV_per_atom": 80, "cohesive_energy_eV_per_atom": 2.76, "band_gap_eV": 0.0, "states_at_fermi_level_per_eV_per_atom": 0.43, "unenhanced_sommerfeld_coefficient_mJ_per_K2_per_mol_of_atoms": 1.01, "density_g_per_cm3": 5.71, "volume_Å3_per_atom": 24.29, "magnetic_order": "none", "formation_energy_with_spin_orbit_eV_per_atom": 0.003, "band_gap_with_spin_orbit_eV": 0.0, "states_at_fermi_level_with_spin_orbit_per_eV_per_atom": 0.43, "dimensions_of_bonding": 2, "is_polar": false, "nearest_neighbours_Å": {"As–Se": 2.56, "Te–Se": 2.76}, "neighbours": {"As": "6 Se at 2.56 to 2.74 Å [AsSe₆ octahedron, angles 86 to 94°]", "Te": "6 Se (4 at 2.76 and 2 at 2.77 Å) [TeSe₆ octahedron, angles 85 to 95°]", "Se1": "3 As (1 at 2.56 and 2 at 2.64 Å)", "Se2": "2 As at 2.65 Å and 1 Te at 2.77 Å", "Se3": "1 As at 2.74 Å and 2 Te at 2.76 Å"}, "lowest_mixture_of_other_formulas": [{"formula": "As2Se3", "space_group": "P2_1/c", "share_of_atoms": 0.556, "formation_energy_eV_per_atom": -0.137, "structure_is_from": "the Materials Project"}, {"formula": "TeSe2", "space_group": "C2", "share_of_atoms": 0.333, "formation_energy_eV_per_atom": -0.014, "structure_is_from": "the Materials Project"}, {"formula": "Se", "share_of_atoms": 0.111}], "energy_above_that_mixture_meV_per_atom": 80}, "notes_on_the_results": {"notes": ["Through its 6 Se, As shares edges with 4 As and 2 Te. Through its 6 Se, Te shares edges with 4 As and 2 Te.", "The strongest bonds, judged by their lengths, form layers, and the shortest contact between those is Se–Se at 3.41 Å.", "No moments survive from a start with parallel spins. The first, coarse run had moments, which died in the relaxation."]}, "run_times": {"relaxation_and_ground_state": ["The learned potential PET-MAD, first guess at the structure, which DFT may not use (9 atoms): 17 s on 4 vCPUs (Intel Xeon).", "r²SCAN+rVV10 single point, 3 runs (9 atoms): from 8 s (160 k-points, light settings) to 28 s (36 k-points, spin-polarised) on 4 vCPUs, summing to 56 s.", "r²SCAN+rVV10 relaxation, 2 runs (9 atoms): 20 s (450 k-points, 7 steps) and 32 s (200 k-points, spin-polarised, 9 steps) on 16 vCPUs.", "r²SCAN+rVV10 relaxation (9 atoms, 200 k-points, spin-polarised, 10 steps): 6 s on one H100 GPU.", "r²SCAN+rVV10 single point with band energies (9 atoms, 240 k-points, bands at 282 k-points): 12 s on 16 vCPUs (AMD EPYC).", "r²SCAN+rVV10 single point with density of states (9 atoms, 96 k-points, 768-point k-mesh for the density of states): 34 s on 4 vCPUs (Intel Xeon Platinum 8488C).", "r²SCAN+rVV10+SOC single point with density of states (9 atoms, 96 k-points, 768-point k-mesh for the density of states): 4 s on one H100 GPU.", "Together these used 24 vCPU-minutes and 10 s of an H100."]}}